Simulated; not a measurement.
{"formula": "Cu2MnSnSeS3", "space_group": "Cm", "property": "dielectric response", "method": {"name": "r²SCAN finite displacements for the vibrations and the Born charges, by forces and Berry phases, and PBEsol+U (U = 3.9 eV on Mn) perturbation theory for the electronic permittivity, at 0 K, in its magnetic order and averaged over that order's domains", "program": "dft", "known_error": "In our tests on magnetic insulators, nearly all with a U, PBEsol's electronic permittivity on its own structures was typically 17% above the measured one (17 crystals, whose mean errors ran from 5 to 40%), and in CrN, where it stood in as it does here, both permittivities were about 35% above those of one measured film."}, "notes": ["The values leave out spin–orbit coupling.", "The remaining notes are on the crystal's structure and ground state.", "r²SCAN can choose the wrong magnetic order, or give one to a crystal that really has none."], "caution": "Some of these results are doubtful; see the notes after them.", "structure": {"cell": {"a": 7.853, "b": 7.848, "c": 6.73, "beta": 125.52}, "sites": [["Cu", "4b", 0, 0.2354, 0], ["Mn", "2a", 0.4947, 0, 0.4724], ["Sn", "2a", 0.9895, 0, 0.4861], ["Se", "2a", 0.3872, 0, 0.7625], ["S", "2a", 0.8722, 0, 0.7526], ["S", "4b", 0.3579, 0.2505, 0.2166]], "relaxed_in": "r²SCAN", "starting_structure": "a calculated one from the Open Quantum Materials Database"}, "values": {"static_permittivity": null, "electronic_permittivity": null, "ionic_permittivity": null, "refractive_index": null, "principal_refractive_indices": null, "birefringence": null, "reflectance_below_the_gap": null, "electronic_polarisability_Å3_per_formula_unit": null, "static_permittivity_tensor": null, "electronic_permittivity_tensor": null, "born_charges_e": null, "infrared_active_frequencies_cm-1": null, "permittivity_that_each_adds": null, "other_optical_frequencies_cm-1": null, "highest_polar_longitudinal_frequency_cm-1": null}, "ground_state": {"method": "r²SCAN", "program": "dft", "energy_above_hull_meV_per_atom": 20, "magnetic_order": "antiferromagnetic"}, "notes_on_the_results": {"notes": ["Perturbation theory here doesn't take r²SCAN with spin, so the electronic permittivity is PBEsol+U's, on the same structure. HSE06 gave no electronic permittivity. The response to a field didn't converge with the k-points of our usual mesh, and no finer one was run. So PBEsol stood in for HSE06, with a U of 3.9 eV on Mn. In our tests PBEsol+U's value was 8 to 34% above HSE06's in seven magnets, and 81% in one with a narrow gap, so it doesn't compare well with another crystal's in HSE06.", "The numbers that follow are only as calculated, and are too unsure to count as results. In PBEsol+U the least direct gap is only 0.16 eV, under our limit of 0.3 eV, below which the response to a field may not be converged.", "Electronic permittivity ε∞, with the ions held: 11.98 along b, and from 11.96 to 13.27 in the plane of a and c, with a mean of 12.40. Well below the gap and above the vibrations, the mean gives a refractive index of 3.522, and the birefringence is 0.185.", "Born charges in e, as means over directions: Cu +0.82 (principal values +0.65, +0.83 and +0.99), Mn +2.00 (principal values +1.65, +2.15 and +2.19), Sn +3.14, Se −1.53 (principal values −2.21, −1.40 and −1.00), S1 −1.71 (principal values −2.52, −1.56 and −1.06), S2 −1.77 (principal values −2.58, −1.62 and −1.10).", "Static permittivity, with the ions free and the cell held: 14.8 along b, and from 14.4 to 15.3 in the plane of a and c, with a mean of 14.8. Of the 2.40 that the ions add to the mean permittivity, 0.37 comes from the vibration at 289 cm⁻¹ (kinetic energy 69% S and 23% Mn), 0.31 from that at 203 cm⁻¹ (51% Se and 41% Mn) and 0.23 from that at 320 cm⁻¹ (83% S and 16% Sn). The lowest vibration that adds 0.1 or more is at 169 cm⁻¹ (56% Se and 34% Cu), and adds 0.14. The polar vibrations' mean frequency, weighted by what each adds and taken over inverse squares, is 235 cm⁻¹. That leaves out those under 136 cm⁻¹, which together add only 0.10.", "Optical vibrations at Γ, without the longitudinal shift, run from 66 to 330 cm⁻¹, and number 21. The lowest optical vibration's kinetic energy is 43% Cu, 21% Sn, 14% Mn and 13% Se, and the highest one's 83% S and 14% Sn. With the field that a long polar wave brings, the highest frequency in any direction is 336 cm⁻¹.", "A comparison in PBEsol, with a U of 3.9 eV on Mn, on the crystal relaxed again, gave no result. In PBEsol+U the least direct gap is only 0.15 eV, under our limit of 0.3 eV, below which the response to a field may not be converged. That relaxation, and any run in PBEsol with phonons or Berry phases, count in this record's times, but not in its values.", "The remaining notes are on the crystal's structure and ground state.", "Without a U, the gap in r²SCAN of a compound with moments on an open d shell can be several times too narrow."]}, "run_times": {"this_property": ["r²SCAN finite-difference Γ-point phonons with their ground state (16 atoms, 126 k-points, spin-polarised): 74 min on 16 vCPUs (Intel Xeon).", "r²SCAN single point with Berry-phase polarisation, 49 runs (16 atoms, 168 k-points, spin-polarised): 42 s to 2.1 min each on 16 vCPUs, summing to 62 min.", "HSE06 single point (16 atoms, 32 k-points, spin-polarised): 96 s on 16 vCPUs (AMD EPYC).", "HSE06 DFPT permittivity and Born charges with their ground state (16 atoms, 32 k-points, spin-polarised): 85 min on 32 vCPUs (Intel Xeon).", "PBEsol+U single point, 6 runs (16 atoms, spin-polarised): from 16 s (18 k-points, light settings) to 54 s (32 k-points) on 4 vCPUs (Intel Xeon), summing to 3.1 min.", "PBEsol+U single point, 3 runs (16 atoms, spin-polarised): from 27 s (144 k-points) to 48 s (126 k-points) on 16 vCPUs (Intel Xeon), summing to 1.9 min.", "PBEsol+U search for the lowest filling of the orbitals, 3 runs (16 atoms, 12 k-points, spin-polarised, light settings): 36 to 54 s each on 4 vCPUs (Intel Xeon), summing to 2.1 min.", "PBEsol+U single point with band energies, 4 runs (16 atoms, 126 k-points, spin-polarised): from 23 s (bands at 7 k-points) to 92 s (bands at 226 k-points) on 16 vCPUs, summing to 4.1 min.", "PBEsol+U DFPT permittivity and Born charges with their ground state (16 atoms, 126 k-points, 224-point k-mesh for the density and further k-points of its own for the field's response, spin-polarised): 15 min on 32 vCPUs (Intel Xeon).", "PBEsol+U relaxation (16 atoms, 72 k-points, spin-polarised, 6 steps): 62 s on 16 vCPUs (Intel Xeon).", "Together these used 93 vCPU-hours."]}}